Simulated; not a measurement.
{"formula": "MnTeSe", "space_group": "F-43m", "property": "orbital make-up of the electronic states", "method": {"name": "r²SCAN, with Löwdin's projections of the states", "program": "our DFT code", "known_error": "In our tests on 61 crystals, our DFT code and VASP agreed within 0.05 eV on a centre and 1 point on a share nine times in ten, but another choice of orbitals often changes a share by 10 to 60% of itself, and typically moves a centre by 0.1 eV, or by 0.3 for an early metal's d and 0.7 for a metal's p."}, "notes": ["Our DFT code projects the states on free atoms' orbitals, made orthogonal by Löwdin's method, and our own script averages over energy, so counts and shares are approximate.", "A shell's centre is the mean energy of the middle 80% of its filled states, over all its element's atoms, and its marks are the means around their 10% and 90% points. Its count includes its share of the bonds, so a formally empty shell has one too.", "Energies are from the Fermi level, and states are counted down to −12 eV, or −17 for Te 5s, Te 5p and Se 4p. A shell may have gaps between its marks, so its centre is a mean and needn't be a level. Weight in a distant band can pull a mark far out, and the centre too.", "Densities of states are of both spins, and are converged to about 5%, except beside narrow peaks and in dips. Those at the Fermi level are averaged over about 0.1 eV, so beside a steep edge they take in its tail.", "The rest of the states lies in shells that aren't named, such as most elements' outer s, or in no orbital, as between the atoms. Most metals' empty p shells aren't projected on, so their neighbours' counts and shares take in part of that weight.", "These states are calculated without spin–orbit coupling, which would split Se 4p and Te 5p.", "The remaining notes are on the crystal's structure and ground state.", "r²SCAN can give a metal moments that are too large, or that the real one lacks, and can choose the wrong order.", "r²SCAN's large moments on Mn made several metals' volumes over 5% too large in our tests."], "caution": "The crystal's structure or ground state is in some doubt; see the notes after the results.", "structure": {"cell": {"a": 10.592}, "sites": [["Mn", "16e", 0.1134, 0.1134, 0.1134], ["Te", "16e", 0.3699, 0.3699, 0.3699], ["Se", "16e", 0.879, 0.879, 0.879]], "relaxed_in": "r²SCAN", "starting_structure": "a calculated one from the Open Quantum Materials Database"}, "values": {"filled_shells": {"Mn 3d": {"electrons_per_atom": 5.4, "centre_eV": -3.61, "lower_mark_eV": -4.9, "upper_mark_eV": -2.0}, "Te 5s": {"electrons_per_atom": 1.9, "centre_eV": -11.52, "lower_mark_eV": -12.5, "upper_mark_eV": -8.6}, "Te 5p": {"electrons_per_atom": 4.3, "centre_eV": -3.14, "lower_mark_eV": -5.2, "upper_mark_eV": -1.1}, "Se 4p": {"electrons_per_atom": 4.6, "centre_eV": -3.18, "lower_mark_eV": -5.2, "upper_mark_eV": -1.1}}, "states_at_the_fermi_level_per_eV_per_atom": 0.15, "mean_states_per_eV_per_atom_in_ranges_from_the_fermi_level": {"−1.5 to 0 eV": 0.38, "−0.3 to 0 eV": 0.16, "0 to 0.3 eV": 0.26, "0 to 1.5 eV": 0.71}, "shares_at_the_fermi_level_percent": {"Te 5p": 41, "Se 4p": 30, "Mn 3d": 25, "Te 5s": 1, "the rest": 3}, "states_at_the_fermi_level_per_eV_per_atom_of_its_element": {"Mn 3d": 0.12, "Te 5s": 0.006, "Te 5p": 0.19, "Se 4p": 0.14}}, "ground_state": {"method": "r²SCAN", "program": "our DFT code", "energy_above_hull_meV_per_atom": 83, "magnetic_order": "antiferromagnetic"}, "notes_on_the_results": {"notes": ["Within 1.5 eV of the Fermi level the density of states, per eV and atom and averaged over about 0.1 eV, is highest (1.76) at the upper end of that range. Within 1.5 eV of the Fermi level it is lowest (0.13) at −0.05 eV.", "The remaining notes are on the crystal's structure and ground state.", "In its magnetic order, a distortion strains the crystal by up to 2.0% and shifts atoms by up to 0.07 Å, which is averaged out in the structure that is given.", "The ground state's bands, in r²SCAN, touch or overlap only slightly, and that functional can close a real gap.", "Spin–orbit coupling takes the ground state's density of states at the Fermi level from 0.15 to 0.22 per eV per atom."]}, "run_times": {"this_property": ["Our DFT code, r²SCAN single point with density of states (24 atoms, 100 k-points, 567-point k-mesh for the density of states, spin-polarised): 5.9 min on 16 vCPUs (Intel Xeon)."]}}